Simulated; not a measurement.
{"formula": "Gd3RhAl3Ge2", "space_group": "P-62m", "property": "electric field gradients and quadrupole couplings", "method": {"name": "r²SCAN", "program": "dft", "known_error": "In our tests on 74 crystals, none a known magnet or with a U, 83 quadrupole couplings lay typically 10% from the measured ones, but small ones can be far off, and in four salts with nearly degenerate d orbitals Fe's Mössbauer splittings were mostly 1.6 to 3 times too large."}, "notes": ["The gradients are for atoms at rest. Vzz is the tensor's principal value of largest size. A coupling is the size of eQVzz/h, for the isotope's tabulated quadrupole moment Q (Stone, IAEA, INDC(NDS)-0833, 2021).", "Spin–orbit coupling is left out, which can move the gradients at and beside Gd. In our tests it moved some heavy elements' by next to nothing, and Bi's in Bi₂Se₃ by over half.", "The gradient at Gd is less sure than the known error says: in our tests on three metals, Gd's was 0.4 to 1.6 times the measured one.", "The gradients are those of the magnetic state, whose order, uneven filling of the orbitals or slight distortion can give a site a gradient or an asymmetry that the structure's symmetry forbids. Where it makes a site's atoms differ, the largest is given. An NQR line leaves out the hyperfine field of that order, which would split it.", "The remaining notes are on the crystal's structure and ground state.", "r²SCAN can choose the wrong magnetic order in a metal."], "caution": "Some of these results are doubtful; see the notes after them.", "values": {"sites": {"Gd": {"Vzz_1e21_V_per_m2": 4.3, "asymmetry": 0.09, "isotope": "155Gd", "quadrupole_coupling_size_MHz": 132, "highest_NQR_line_MHz": 66.0}, "Rh": {"Vzz_1e21_V_per_m2": 2.2, "asymmetry": 0.0}, "Al": {"Vzz_1e21_V_per_m2": -3.02, "asymmetry": 0.27, "Vzz_axis": "along c", "isotope": "27Al", "quadrupole_coupling_size_MHz": 10.7, "highest_NQR_line_MHz": 3.16}, "Ge": {"Vzz_1e21_V_per_m2": -10.6, "asymmetry": 0.0, "isotope": "73Ge", "quadrupole_coupling_size_MHz": 50.3, "highest_NQR_line_MHz": 8.38}}}, "structure": {"cell": {"a": 7.005, "c": 4.257}, "sites": [["Gd", "3f", 0.4126, 0, 0], ["Rh", "1a", 0, 0, 0], ["Al", "3g", 0.7727, 0, 0.5], ["Ge", "2d", "1/3", "2/3", 0.5]], "relaxed_in": "r²SCAN", "starting_structure": "a calculated one from the Open Quantum Materials Database"}, "ground_state": {"method": "r²SCAN", "program": "dft", "energy_above_hull_meV_per_atom": 0, "magnetic_order": "ferromagnetic", "kind_of_order_is_decided_in_this_method": false}, "notes_on_the_results": {"notes": ["By Löwdin's projections, Al's p orbital along the axis of Vzz holds 0.90 electrons, and the two across it 0.66 each on average. These counts move charge from anions to cations, so they compare only between sites with like neighbours, and to about 0.03 electron. In our tests such counts followed large changes of a gradient, but not always those of about 10%.", "At Gd, Rh and Ge, a coarser mesh of k-points may change the gradient by up to a quarter, or by 0.04 × 10²¹ V/m² where it is small.", "The remaining notes are on the crystal's structure and ground state.", "The magnetic order is undecided, since the lowest states are too close to rank with confidence."]}, "run_times": {"this_property": ["r²SCAN single point with electric field gradients, 2 runs (9 atoms, spin-polarised): 38 s (2,736 k-points) and 63 s (1,215 k-points) on 16 vCPUs.", "r²SCAN single point (9 atoms, 576 k-points, spin-polarised): 3.4 min on 4 vCPUs (Intel Xeon).", "Together these used 40 vCPU-minutes."]}}